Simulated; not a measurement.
{"step": "Sc(CH3NC(CH3)NCH2)* → Sc* + CH3NC(CH3)NCH2*", "covered_by": "N*, 14 in the cell, or 12.1 a nm²", "face": "Al₃Sc(111)", "about": "Part of a network of reactions for the thermal atomic layer deposition of Al3Sc on itself. The slab was cut from the crystal at rev-vdW-DF2's lattice (a = 4.094 Å), and is 7.3 Å thick, with its lowest 50% of atoms held and Al and Sc outermost. In rev-vdW-DF2 it had the lowest surface energy of 9 endings of 5 low-index faces that aren't polar, each in its smallest cell, at chemical potentials midway between those of the film's equilibria with its two neighbouring solids. In rev-vdW-DF2's tests of this slab with Cl, CO and an adatom, a finer k-mesh than the energies' moved an energy of adsorption by up to 0.03 eV (2.3%), a wider cell (where the site was the same) by 0.04 eV (2.8%), and more held layers by 0.11 eV (7.6%), where the percentages are of those energies' mean size.", "method": "Plane-wave PAW DFT in our DFT code. rev-vdW-DF2 made the structures and vibrations, from starts that learned potentials proposed, and r²SCAN+rVV10, optB88-vdW and RPBE are single points on those structures. optB88-vdW is close kin to rev-vdW-DF2, so their agreement shows little. RPBE has no dispersion, so it binds large fragments too weakly, to the slab and to each other. A star marks what is adsorbed. Energies are electronic, with no zero-point energy unless they say so. PET-MAD ran with D3 dispersion. The slab is Al48Sc16, with its lowest 32 atoms held, in a cell of 1.16 nm² by 27.5 Å, with a dipole correction. Its k-mesh is 2×2 shifted for structures and 3×3 shifted for energies, which are extrapolated from a Gaussian smearing of 0.2 eV. Each energy had a search for lower electronic states. rev-vdW-DF2's also tested for a magnet, and the other methods have spin only where it found one. In a bond or a structure the slab's atoms are marked (s) and the layer's (l), and z is from the slab's highest atom under the layer alone. Atoms count as bonded within 1.22 times the sum of their covalent radii plus 0.1 Å, and hollows of different stacking aren't told apart. Wavenumbers are with the slab held still, so by the reduced mass the stretch of a bond to one of its atoms is too low, by up to about half where that atom is much the lighter. The layer is held still too, so the stretch of a heavy atom's bond to one of its light atoms can be several times too low. The layer's copies are spectators, and whatever the equation names is added to them. Every structure has that same count, which stay whole on the slab but are arranged anew, and its energy is taken against the layer alone, as its own search arranged it, which needn't be the lowest way. What is added can squeeze the spectators into the rest of a small cell, which can cost more than on a wide face at this coverage. Only a metal atom that is added, bare or in a complex, may bond to spectators, and not if one of its ligands is their like. Any other bond to one counts as another species, and so as another step. Whether such a layer would form, or last at a process's temperature, isn't tested here. Each reactant and product is at its lowest found, in a cell of its own with the whole layer.", "the_layer_alone_in_rev-vdW-DF2": {"copies_by_their_bonds": {"N to 2 Al and 1 Sc": 7, "N to 3 Al and 1 Sc": 4, "N to 3 Al and 2 Sc": 2, "N to 3 Al": 1}, "copies_under_a_slab_atom": 6, "it_rebuilds_the_face": "It moves atoms of the slab by up to about 1.8 Å."}, "search": "The learned potential PET-MAD began 64 scans, tried tops in 64 further arrangements of the spectators, and refined the lowest. DFT tried 5 of its lowest paths, and a lower one may exist. Moves between sites, of the spectators too, are taken to be faster than the step.", "known_errors": ["Against 15 barriers of small molecules on Ru, Rh, Ir and NiAl, derived from measurements (three are those of functionals that match molecular beams, one of them RPBE), the mean absolute error was 0.41 eV (46% of the mean size) in rev-vdW-DF2, 0.50 (55%) in r²SCAN+rVV10, 0.35 (39%) in optB88-vdW and 0.16 (18%) in RPBE. On average rev-vdW-DF2 put the 7 from the gas 0.56 eV (77%) too low, the 5 splittings on the surface 0.29 eV (31%) too low and the 3 recombinations 0.28 eV (22%) too high. In rev-vdW-DF2, 29 differences between them of over 0.2 eV (0.87 on average) were 58% off, and 86% had the right sign. So rev-vdW-DF2 missed our pass mark (0.2 eV and 25%, with differences under 50% off and 85% right in sign). RPBE met it. Trends between faces are barely tested. No measured case had a halogen, a precursor or a large ligand, or was on Mo or a silicide.", "In all 26 whole reactions that were checked against tabulated enthalpies (of metal halides, carbonyls and RuO₄), all four methods put the way from the gaseous precursor to the film too far uphill, by a mean 1.6 to 1.9 eV a molecule (47% to 57% of the mean size). Their spread doesn't show this error, and how it's shared among the steps is unknown.", "That check is of clean faces. Among spectators only two values were checked, water's binding among O on Ru and CO's barrier to burning among O on Rh (with 0.44 of a layer, against the measured 0.5), and the mean absolute error was 0.18 eV (20% of the mean size) in rev-vdW-DF2, 0.33 (37%) in r²SCAN+rVV10, 0.18 (21%) in optB88-vdW and 0.27 (30%) in RPBE. These are too few for a pass.", "A lower arrangement may exist. A fragment that is no step's reactant has seldom had such a start.", "Of 161 random states and tops on covered faces, a search twice as long from another seed found one lower by over 0.1 eV for 29 (18%), by 1.12 eV at most, and only a higher one for 25. It found one for 1 of the 2 that had none.", "In 14 random cases with no spin in the narrower cells, VASP's r²SCAN+rVV10 gave the saddles' heights over their two ends within 0.008 eV of this program's on average (1.0% of their mean size), and 0.04 eV at worst."], "outcome": "On the lowest proposed path DFT couldn't converge this step's saddle, so the barrier is only an estimate, which may be too high or too low. The top is no stationary point: DFT relaxed it with its reacting coordinates held where PET-MAD's path was highest, and with springs on any other bond within the adsorbate that was about to part. Its distances from the slab were held too, as a first relaxation slid away from that point or was otherwise unsound. ", "top_above_the_reactants_eV": {"clean": {"rev-vdW-DF2": 1.09, "r²SCAN+rVV10": 1.22, "optB88-vdW": 1.09, "RPBE": 1.3}}, "top_above_the_products_eV": {"clean": {"rev-vdW-DF2": 0.26, "r²SCAN+rVV10": 0.33, "optB88-vdW": 0.25, "RPBE": 0.27}}, "reaction_energy_eV": {"covered": {"rev-vdW-DF2": -0.21, "r²SCAN+rVV10": -0.31, "optB88-vdW": -0.18, "RPBE": -0.02, "range": "0.29 eV, 161% of their mean size (0.13 eV without RPBE)", "signs": "too near zero to tell"}, "clean": {"rev-vdW-DF2": 0.83, "r²SCAN+rVV10": 0.89, "optB88-vdW": 0.84, "RPBE": 1.03}}, "in_rev-vdW-DF2": {"apart": {"Sc(CH3NC(CH3)NCH2)*": "Sc to 3 Al and 1 Sc; C to 1 Al; N to 2 Al; Sc to a spectator's N (×3)", "Sc*": "Sc to 3 Al and 1 Sc; Sc to a spectator's N (×3)", "CH3NC(CH3)NCH2*": "C to 1 Al (×2); N to 1 Al and 1 Sc; N to 1 Al"}, "at_the_top": {"bonds_to_the_slab_Å": {"Sc1–Sc(s)": [2.77], "Sc1–Al(s)": [3.27, 3.35, 3.38], "C2–Al(s)": [2.02, 2.52], "N5–Al(s)": [1.93, 2.1], "N11–Al(s)": [2.16]}, "own_bonds_Å": {"C2–N5": 1.52, "N5–C6": 1.38, "C6–C7": 1.49, "C6–N11": 1.3, "N11–C12": 1.45}, "bader_charge_e": "not given, as its basins were doubtful", "work_function_eV": {"the_layer_alone": 4.31, "with_it": 2.45}, "wavenumbers_cm-1": "26 41 74 88 95 135 226 245 253 269 292 295 342 381 488 544 581 643 694 819 890 994 1006 1073 1101 1114 1130 1163 1327 1350 1387 1418 1422 1432 1437 1448 1613 2904 2918 2941 2953 2981 2990 3020 3047", "to_the_nearest_spectators_Å": ["Sc1–N(l) 1.91", "Sc1–N(l) 2.04", "Sc1–N(l) 2.06"]}}, "notes": ["Sc(CH3NC(CH3)NCH2)* is bound differently on the clean face (Sc to 3 Al and 1 Sc; C to 1 Al and 1 Sc; N to 1 Sc), so the two faces' values are of unlike states.", "The clean face's top is no saddle."], "doubts": ["Some of these results are doubtful; see the notes after them."], "notes_on_the_results": {"doubts": ["Sc(CH3NC(CH3)NCH2)*, with the layer, moves an atom of the slab by about 1.82 Å, so it doesn't simply lie on the face as that was cut.", "Sc*, with the layer, moves an atom of the slab by about 1.9 Å, so it doesn't simply lie on the face as that was cut.", "The top, with the layer, moves an atom of the slab by about 1.97 Å, so it doesn't simply lie on the face as that was cut.", "Another path has a saddle in rev-vdW-DF2, at +1.23 eV from this top."]}, "run_times": ["a search for a fragment's layers with the learned potential PET-MAD (84 atoms): 2,096 s on 16 vCPUs (AMD EPYC).", "anneals by molecular dynamics, and relaxations with a learned potential, and not DFT (78 atoms): 78 s on one shared H100.", "relaxations with a learned potential, and not DFT (78 atoms): 1 s on one shared H100.", "rev-vdW-DF2 relaxation of a slab in our DFT code, 5 runs (78 atoms): 49 to 189 s each on 16 vCPUs (AMD EPYC, Intel Xeon).", "rev-vdW-DF2 single point on a slab in our DFT code, with a search for lower electronic states, 4 runs (78 to 93 atoms): 16 to 640 s each on 16 vCPUs (AMD EPYC, Intel Xeon).", "a search for a fragment's poses with the learned potential PET-MAD (79 atoms): 845 s on 16 vCPUs (AMD EPYC).", "a search for a step's saddles with the learned potential PET-MAD, 2 runs (79 to 93 atoms): 1,351 to 4,826 s each on 16 vCPUs (AMD EPYC, Intel Xeon).", "a search for a fragment's poses among spectators with the learned potential PET-MAD (93 atoms): 1,021 s on 16 vCPUs (Intel Xeon).", "rev-vdW-DF2 search for a saddle and its ends in our DFT code, with the learned potential PET-MAD choosing the steps, 2 runs (93 atoms): 410 to 1,533 s each on 16 vCPUs (Intel Xeon).", "r²SCAN+rVV10 single point on a slab in our DFT code, with a search for lower electronic states, 2 runs (78 to 93 atoms): 115 to 140 s each on 16 vCPUs (AMD EPYC, Intel Xeon).", "optB88-vdW single point on a slab in our DFT code, with a search for lower electronic states, 2 runs (78 to 93 atoms): 35 to 41 s each on 16 vCPUs (AMD EPYC).", "RPBE single point on a slab in our DFT code, with a search for lower electronic states, 2 runs (78 to 93 atoms): 35 to 94 s each on 16 vCPUs (Intel Xeon).", "rev-vdW-DF2 relaxation of a held top in our DFT code, with the learned potential PET-MAD choosing the steps (93 atoms): 223 s on 16 vCPUs (Intel Xeon).", "rev-vdW-DF2 force constants of an adsorbate by finite differences in our DFT code, 3 runs (93 atoms): 366 to 477 s each on 16 vCPUs (AMD EPYC, Intel Xeon)."]}